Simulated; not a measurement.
{"formula": "Na3Fe5O9", "space_group": "C2/c", "property": "Bader charges", "method": {"name": "r²SCAN+U (U = 2.5 eV on Fe), with Bader's analysis of the density", "program": "our DFT code", "known_error": "In our tests on over 100 crystals, our DFT code's and VASP's mean charges of an element differed by 0.01 e in the median, and by about 0.3 e at most, in perchlorates, where our DFT code's match a calculation with all the electrons."}, "notes": ["Sites are numbered by element in the order of the structure's list, and are given only where an element's atoms differ by 0.05 e or more.", "A Bader charge is not an oxidation state: in a salt it's usually smaller, and in an alloy it also counts how the atoms share the space.", "Our own script averages the atoms' charges, and gives any maximum of the density on a bond between two like atoms of a non-metal or metalloid to those atoms.", "The remaining notes are on the crystal's structure and ground state.", "A non-collinear magnetic order, of which none was calculated, may be lower.", "In our tests on oxides, the gap in r²SCAN with a U missed measured ones by 0.5 eV on average, and was about as often too wide as too narrow.", "r²SCAN+U can choose the wrong magnetic order, or give one to a crystal that really has none."], "caution": "The crystal's structure or ground state is in some doubt; see the notes after the results.", "values": {"mean_charges_e": {"Na": 0.88, "Fe": 1.82, "O": -1.31}, "charges_of_unlike_sites_e": {"Fe1": 1.95, "Fe2": 1.79, "Fe3": 1.8}, "mean_basin_volumes_Å3": {"Na": 8.6, "Fe": 9.2, "O": 15.9}}, "structure": {"cell": {"a": 13.425, "b": 12.045, "c": 5.313, "beta": 89.34}, "sites": [["Na", "4e", 0, 0.0941, 0.25], ["Na", "8f", 0.2371, 0.4216, 0.7331], ["Fe", "4e", 0, 0.5654, 0.25], ["Fe", "8f", 0.1162, 0.1784, 0.7175], ["Fe", "8f", 0.1401, 0.3391, 0.2176], ["O", "4e", 0, 0.9061, 0.25], ["O", "8f", 0.0828, 0.4483, 0.4292], ["O", "8f", 0.094, 0.3163, 0.8848], ["O", "8f", 0.1354, 0.2016, 0.3737], ["O", "8f", 0.2298, 0.1078, 0.8307]], "relaxed_in": "r²SCAN+U (U = 2.5 eV on Fe)", "starting_structure": "a measured one from the Crystallography Open Database"}, "ground_state": {"method": "r²SCAN+U", "program": "our DFT code", "energy_above_hull_meV_per_atom": 10, "magnetic_order": "antiferromagnetic"}, "notes_on_the_results": {"notes": ["The remaining notes are on the crystal's structure and ground state.", "In its magnetic order, a distortion shifts atoms by up to 0.04 Å, which is averaged out in the structure that is given."]}, "run_times": {"this_property": ["Our DFT code, r²SCAN+U single point with Bader charges (34 atoms, 90 k-points, spin-polarised): 2.8 min on 16 vCPUs (AMD EPYC)."]}}